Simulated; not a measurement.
{"material": "amorphous SiO₂/largely crystalline HfO₂ with an oxide layer of In", "family": "dipole layers between amorphous silica and largely crystalline hafnia", "design": {"dopant": "In", "codopant": null, "share": 50}, "added_cations_1e14_per_cm2": {"In": 7.26}, "method": "Learned potentials made this structure. NEP89 quenched the two films, and PET-MAD relaxed them, and then, with every mass set to 25 u, melted the middle of the stack at 5000 K, held it at 3200 K for 4.5 ps, cooled it to 1400 K in 9 ps and then to 100 K, and relaxed it. r²SCAN at 500 eV (PAW, Γ point, dipole correction) then relaxed it for up to 12 steps, towards 0.12 eV/Å. Atoms tagged 0 stayed where the potentials put them, and those tagged 2 moved as one body. The undoped stacks' and crystalline oxides' values were calculated beforehand in the DFT code, with the same PAW files. A threshold shift is the vacuum step of a blank, which is the same stack with a layer of HfO₂, less this stack's.", "check_against_measurements": "This method missed its check: for six elements, differences between mean shifts were 0.32 V off, where 0.25 was allowed and predicting no change gives 0.44. That supports a large change's direction, and not its size. The other quantities are unchecked. No measured shift was compared for In.", "limits": "There is no silicon channel, gate metal or fixed charge, and the layer was put at the interface by hand. The potentials have no explicit long-range electrostatics. PET-MAD's energies favour large dipoles more than r²SCAN's do, so it probably exaggerates differences between layers. The slab's free faces can set its gap. The melt's height is fixed by an assumed volume for each oxide, which the added thickness mostly repeats.", "note": "This is one small glass. Its step scatters from glass to glass by 0.6 to 1.2 V, depending on the layer, so only the mean of many is a prediction. A state's shares are as the DFT code divides it among the atoms, and another division would give other shares.", "zero_of_the_shifts": "The blank only adds HfO₂ to HfO₂, which should shift nothing, yet its vacuum step lies 0.26 ± 0.05 V from that of the stack with no layer, for an unknown cause. So the zero of these shifts is unsure by about that much, and those from the blank were mostly more negative than the measured ones. This layer's mean shift is negative from the blank and positive from the stack with no layer, so the calculation doesn't show which way it moves a threshold.", "threshold_shift_of_all_cells_V": {"mean": -0.026, "standard_error": 0.066, "cells": 124, "mean_from_the_stack_with_no_layer": 0.25}, "r2SCAN": {"vacuum_step_hafnia_less_silica_eV": -0.506, "slab_gap_eV": 2.269, "highest_filled_state_shares": {"O": 0.93, "Si": 0.01, "Hf": 0.06, "In": 0.0}, "lowest_empty_state_shares": {"O": 0.55, "Si": 0.04, "Hf": 0.02, "In": 0.39}, "threshold_shift_V": -0.994, "largest_force_left_eV_per_angstrom": 0.073, "dopants": {"In": {"effective_coordination_number": 4.33, "oxygen_bond_angstrom": 2.101, "share_of_its_oxygens_on_Si": 0.43, "share_of_its_oxygens_on_Hf": 0.48}}, "Si_O_Si_bridges": 42, "oxygens_on_one_Si": 12, "O_O_bonds": 0}, "structure_from_the_learned_potentials": {"cell_angstrom": [10.5, 10.5, 29.0], "elements": "O Si O O O O Si O O O Si O O O Si O O Si O Si O Si O O O Si O Si Si O Si Si O O O O Si O O O O O Si O O O O O Si Si Si Si O O O O O O O O Si O O Si Si Si O O Si O Si O O Hf O Hf Hf Hf Hf O Hf O Hf Hf O O Hf O Hf O Hf O Hf O O Hf O O O Hf O Hf O O O O O O O O O O Hf O O O O O O O O O O O Hf Hf Hf O Hf O O Hf O O O O Hf O Hf O Hf O O O O In In O O O In In O O O In O O In O O In In O", "tags": "01010000100110100100010101110100001000111101111011010101101111101001001111221122122112121211222211111221222112212122211112221221111212111222212111111111111111111111", "positions_angstrom": [[2.121, 7.28, 5.211], [6.4, 8.76, 9.924], [10.264, 1.556, 7.946], [6.225, 1.845, 14.209], [2.691, 8.242, 7.701], [8.355, 8.876, 6.766], [4.831, 10.38, 6.095], [0.05, 10.174, 5.985], [3.815, 2.937, 14.082], [6.27, 8.581, 8.334], [0.687, 0.964, 6.723], [4.007, 9.786, 12.191], [1.419, 2.823, 9.955], [10.127, 7.461, 5.582], [6.126, 0.986, 15.575], [0.096, 8.623, 7.998], [5.405, 4.219, 6.361], [5.154, 6.101, 10.062], [1.073, 3.748, 7.551], [0.381, 2.865, 8.705], [3.674, 9.359, 5.516], [9.069, 2.734, 10.895], [3.021, 3.514, 5.688], [8.75, 9.015, 15.044], [0.8, 4.905, 5.227], [2.409, 2.117, 13.966], [1.308, 2.779, 14.927], [5.153, 2.592, 13.259], [0.868, 6.426, 5.795], [6.388, 5.458, 10.834], [1.425, 3.586, 5.976], [3.498, 0.993, 8.318], [4.831, 1.484, 5.621], [4.603, 10.494, 7.687], [7.848, 8.269, 10.397], [6.742, 6.724, 6.604], [9.913, 8.779, 6.536], [4.023, 2.496, 7.92], [3.514, 0.713, 9.914], [1.509, 5.002, 11.552], [10.101, 9.333, 12.137], [7.598, 3.203, 11.322], [6.857, 8.356, 6.848], [2.54, 7.323, 12.359], [9.947, 6.912, 13.496], [9.474, 3.337, 9.431], [3.695, 5.708, 10.586], [1.055, 6.288, 7.414], [2.286, 6.326, 11.066], [6.952, 4.514, 11.994], [1.317, 7.613, 8.304], [7.5, 9.332, 14.111], [0.813, 2.128, 5.573], [7.554, 1.249, 16.329], [2.126, 0.716, 7.465], [4.928, 1.741, 11.899], [4.733, 1.13, 16.301], [6.137, 9.443, 5.852], [9.193, 1.121, 11.057], [1.509, 7.158, 9.876], [4.579, 0.35, 11.124], [10.143, 3.384, 11.918], [2.014, 2.378, 12.404], [5.452, 5.758, 6.974], [9.323, 0.265, 12.447], [3.242, 7.932, 6.183], [4.287, 6.706, 6.368], [5.927, 10.219, 10.43], [4.372, 2.923, 6.377], [5.309, 5.519, 8.581], [1.199, 3.403, 11.479], [7.795, 10.311, 12.868], [9.525, 4.934, 18.171], [7.661, 5.852, 18.237], [2.527, 3.405, 21.768], [4.278, 4.82, 22.254], [6.141, 8.614, 19.596], [9.51, 3.41, 19.611], [4.277, 10.067, 22.267], [6.032, 5.932, 21.973], [7.679, 0.819, 18.435], [9.526, 3.402, 21.772], [0.777, 4.817, 22.254], [2.385, 8.623, 19.611], [0.84, 4.686, 20.117], [2.527, 0.68, 21.971], [9.487, 8.543, 19.665], [4.276, 8.693, 23.739], [2.921, 0.267, 16.466], [7.773, 3.444, 23.726], [5.883, 8.109, 16.485], [4.266, 9.345, 20.021], [9.528, 2.151, 23.355], [2.526, 8.654, 21.784], [4.274, 3.448, 23.724], [0.778, 10.065, 22.267], [7.966, 2.156, 19.931], [9.41, 10.011, 18.224], [5.734, 7.121, 18.207], [0.791, 6.073, 18.508], [9.847, 7.505, 17.869], [7.779, 4.817, 22.257], [0.777, 6.252, 23.784], [7.721, 9.895, 20.129], [4.278, 1.008, 23.784], [6.024, 3.407, 21.77], [6.025, 8.655, 21.784], [0.706, 7.407, 20.03], [7.825, 7.346, 19.69], [0.778, 1.007, 23.785], [0.78, 3.446, 23.724], [7.968, 5.469, 12.794], [2.528, 7.398, 23.363], [2.648, 7.05, 18.373], [7.783, 6.251, 23.787], [9.527, 0.674, 21.976], [6.029, 0.68, 21.973], [2.49, 1.632, 18.106], [1.061, 6.302, 16.263], [6.517, 4.32, 17.958], [0.744, 9.939, 20.146], [9.529, 5.93, 21.969], [9.526, 8.651, 21.782], [4.277, 6.253, 23.783], [6.124, 3.293, 19.603], [7.776, 10.065, 22.269], [6.028, 2.155, 23.354], [9.931, 1.058, 13.678], [2.411, 3.274, 19.48], [5.852, 1.548, 18.781], [7.796, 4.68, 20.135], [2.528, 2.156, 23.353], [0.538, 0.569, 16.377], [2.526, 5.932, 21.968], [4.546, 7.246, 14.946], [1.804, 9.578, 17.904], [0.606, 0.777, 18.498], [7.778, 1.006, 23.789], [9.529, 7.398, 23.363], [0.778, 8.693, 23.739], [6.029, 7.4, 23.365], [4.064, 9.068, 16.706], [7.773, 8.692, 23.74], [0.694, 2.192, 19.928], [5.747, 4.059, 12.937], [0.876, 4.316, 16.066], [9.577, 1.868, 15.533], [9.522, 2.102, 17.923], [2.671, 0.624, 14.479], [1.559, 8.766, 15.238], [2.829, 7.402, 16.26], [10.302, 9.017, 16.449], [6.635, 9.491, 17.799], [4.227, 4.049, 19.992], [6.244, 9.858, 15.05], [8.553, 7.48, 12.074], [6.83, 8.001, 13.395], [1.893, 4.334, 17.875], [8.653, 5.784, 14.765], [7.459, 6.634, 16.243], [5.242, 7.69, 10.494], [4.602, 8.074, 13.05], [0.949, 8.362, 13.353], [9.411, 3.992, 15.424]]}, "structure_after_r2SCAN": {"cell_angstrom": [10.5, 10.5, 29.0], "elements": "O Si O O O O Si O O O Si O O O Si O O Si O Si O Si O O O Si O Si Si O Si Si O O O O Si O O O O O Si O O O O O Si Si Si Si O O O O O O O O Si O O Si Si Si O O Si O Si O O Hf O Hf Hf Hf Hf O Hf O Hf Hf O O Hf O Hf O Hf O Hf O O Hf O O O Hf O Hf O O O O O O O O O O Hf O O O O O O O O O O O Hf Hf Hf O Hf O O Hf O O O O Hf O Hf O Hf O O O O In In O O O In In O O O In O O In O O In In O", "tags": "01010000100110100100010101110100001000111101111011010101101111101001001111221122122112121211222211111221222112212122211112221221111212111222212111111111111111111111", "positions_angstrom": [[2.121, 7.28, 5.211], [6.368, 8.826, 9.914], [10.264, 1.556, 7.946], [6.113, 1.989, 14.116], [2.691, 8.242, 7.701], [8.355, 8.876, 6.766], [4.831, 10.38, 6.095], [0.05, 10.174, 5.985], [3.695, 2.986, 13.919], [6.27, 8.581, 8.334], [0.687, 0.964, 6.723], [3.97, 9.864, 12.155], [1.41, 2.857, 9.945], [10.127, 7.461, 5.582], [5.921, 1.116, 15.467], [0.096, 8.623, 7.998], [5.405, 4.219, 6.361], [5.162, 6.177, 10.042], [1.073, 3.748, 7.551], [0.381, 2.865, 8.705], [3.674, 9.359, 5.516], [9.024, 2.859, 10.861], [3.021, 3.514, 5.688], [8.498, 9.046, 14.947], [0.8, 4.905, 5.227], [2.342, 2.082, 13.885], [1.342, 2.707, 14.972], [5.059, 2.704, 13.128], [0.868, 6.426, 5.795], [6.445, 5.641, 10.825], [1.425, 3.586, 5.976], [3.498, 0.993, 8.318], [4.831, 1.484, 5.621], [4.603, 10.494, 7.687], [7.813, 8.35, 10.403], [6.742, 6.724, 6.604], [9.913, 8.779, 6.536], [4.023, 2.496, 7.92], [3.449, 0.719, 9.895], [1.59, 4.997, 11.595], [10.009, 9.508, 12.136], [7.573, 3.37, 11.302], [6.857, 8.356, 6.848], [2.467, 7.399, 12.323], [9.907, 7.034, 13.44], [9.466, 3.389, 9.38], [3.722, 5.767, 10.606], [1.055, 6.288, 7.414], [2.288, 6.347, 11.068], [6.911, 4.654, 12.005], [1.317, 7.613, 8.304], [7.284, 9.456, 14.0], [0.813, 2.128, 5.573], [7.326, 1.356, 16.26], [2.126, 0.716, 7.465], [4.878, 1.83, 11.781], [4.519, 1.289, 16.17], [6.137, 9.443, 5.852], [9.119, 1.255, 11.039], [1.497, 7.141, 9.864], [4.543, 0.403, 11.083], [10.104, 3.534, 11.855], [1.852, 2.31, 12.358], [5.452, 5.758, 6.974], [9.19, 0.407, 12.439], [3.242, 7.932, 6.183], [4.287, 6.706, 6.368], [5.887, 10.293, 10.372], [4.372, 2.923, 6.377], [5.309, 5.519, 8.581], [1.164, 3.436, 11.459], [7.65, 10.421, 12.773], [9.182, 5.072, 18.093], [7.292, 5.898, 18.166], [2.218, 3.485, 21.656], [3.969, 4.9, 22.142], [5.853, 8.708, 19.486], [9.222, 3.516, 19.501], [3.968, 10.147, 22.155], [5.723, 6.012, 21.862], [7.401, 0.899, 18.352], [9.217, 3.482, 21.66], [0.468, 4.897, 22.142], [2.089, 8.687, 19.522], [0.532, 4.778, 19.988], [2.218, 0.76, 21.859], [9.205, 8.623, 19.548], [3.967, 8.773, 23.627], [2.722, 0.376, 16.402], [7.464, 3.524, 23.615], [5.69, 8.197, 16.377], [3.969, 9.409, 19.902], [9.219, 2.231, 23.244], [2.218, 8.734, 21.672], [3.965, 3.528, 23.613], [0.47, 10.145, 22.155], [7.682, 2.253, 19.812], [9.148, 10.125, 18.13], [5.445, 7.216, 18.081], [0.482, 6.153, 18.364], [9.662, 7.656, 17.708], [7.47, 4.897, 22.145], [0.468, 6.332, 23.673], [7.427, 9.98, 20.02], [3.969, 1.088, 23.672], [5.716, 3.487, 21.658], [5.716, 8.735, 21.672], [0.395, 7.463, 19.914], [7.545, 7.441, 19.558], [0.469, 1.087, 23.674], [0.471, 3.526, 23.613], [7.866, 5.574, 12.906], [2.219, 7.478, 23.251], [2.361, 7.133, 18.274], [7.474, 6.331, 23.676], [9.218, 0.754, 21.864], [5.721, 0.76, 21.862], [2.248, 1.747, 18.05], [0.844, 6.387, 16.091], [6.148, 4.372, 17.848], [0.451, 10.007, 20.034], [9.22, 6.01, 21.858], [9.217, 8.731, 21.671], [3.968, 6.333, 23.671], [5.807, 3.342, 19.503], [7.467, 10.145, 22.157], [5.719, 2.235, 23.243], [9.689, 1.242, 13.688], [2.116, 3.379, 19.388], [5.56, 1.585, 18.696], [7.455, 4.756, 20.019], [2.219, 2.236, 23.241], [0.321, 0.674, 16.303], [2.217, 6.012, 21.857], [4.345, 7.318, 14.9], [1.614, 9.707, 17.833], [0.367, 0.875, 18.426], [7.469, 1.086, 23.677], [9.22, 7.478, 23.251], [0.469, 8.773, 23.627], [5.72, 7.48, 23.253], [3.876, 9.198, 16.598], [7.464, 8.772, 23.629], [0.401, 2.284, 19.846], [5.606, 4.182, 12.794], [0.983, 4.423, 15.808], [9.368, 2.046, 15.558], [9.282, 2.221, 17.821], [2.582, 0.579, 14.36], [1.356, 8.89, 15.196], [2.62, 7.535, 16.212], [10.061, 9.179, 16.332], [6.389, 9.578, 17.694], [3.929, 4.138, 19.898], [6.031, 9.995, 14.928], [8.438, 7.543, 12.097], [6.637, 8.118, 13.29], [1.624, 4.44, 17.766], [8.695, 5.975, 14.851], [7.267, 6.711, 16.179], [5.184, 7.774, 10.439], [4.466, 8.126, 13.01], [0.879, 8.518, 13.274], [9.46, 4.133, 15.311]]}, "run_times": ["melt and quench of 2 cells with the learned potential PET-MAD, 64 runs (164 atoms): 2,241 to 4,167 s each on 4 vCPUs (AMD EPYC, Intel Xeon).", "r²SCAN relaxation, 127 runs (164 atoms): 98 to 1,196 s each on 16 vCPUs (AMD EPYC, Intel Xeon).", "HSE06 single point, 4 runs (164 atoms): 420 to 508 s each on 16 vCPUs (AMD EPYC)."]}